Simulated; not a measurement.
{"formula": "Ba2AlTiTe5", "space_group": "Cmc2_1", "property": "a calculation that gave no result", "of": {"calculation": "magnetocrystalline anisotropy", "settings": {"functional": "r2SCAN", "self-consistent": false}}, "method": {"name": "magnetocrystalline anisotropy, for the crystal as relaxed in r²SCAN+rVV10", "program": "dft"}, "notes": ["The remaining notes are on the crystal's structure and ground state.", "Without a U, the gap in r²SCAN+rVV10 of a compound with moments on an open d shell can be several times too narrow.", "r²SCAN+rVV10 can choose the wrong magnetic order, or give one to a crystal that really has none."], "caution": "The crystal's structure or ground state is in some doubt; see the notes after the results.", "structure": {"cell": {"a": 4.408, "b": 19.796, "c": 13.879}, "sites": [["Ba", "4a", 0, 0.1234, 0], ["Ba", "4a", 0, 0.1317, 0.3783], ["Al", "4a", 0, 0.4353, 0.2586], ["Ti", "4a", 0, 0.209, 0.6674], ["Te", "4a", 0, 0.0531, 0.6499], ["Te", "4a", 0, 0.2952, 0.0389], ["Te", "4a", 0, 0.3073, 0.3113], ["Te", "4a", 0, 0.3462, 0.6866], ["Te", "4a", 0, 0.5005, 0.4182]], "relaxed_in": "r²SCAN+rVV10", "starting_structure": "a calculated one from the Alexandria database"}, "ground_state": {"method": "r²SCAN+rVV10", "program": "dft", "energy_above_hull_meV_per_atom": 35, "magnetic_order": "ferromagnetic", "kind_of_order_is_decided_in_this_method": false}, "notes_on_the_results": {"notes": ["The anisotropy is not settled, since the spins' response to spin–orbit coupling could not be solved in second variation. Self-consistent runs, which don't need that response, weren't made.", "The remaining notes are on the crystal's structure and ground state.", "The magnetic order is undecided, since the lowest states are too close to rank with confidence."]}, "run_times": {"this_calculation": ["r²SCAN single point with force-theorem magnetic anisotropy, stopped by an error (18 atoms, 24 k-points, spin-polarised): 3.1 min on 16 vCPUs (AMD EPYC).", "r²SCAN single point (18 atoms, 24 k-points, spin-polarised): 2.6 min on 4 vCPUs (AMD EPYC).", "pymatgen, Ewald sums of magnetic dipoles: 1 s on 4 vCPUs (AMD EPYC).", "Together these used 61 vCPU-minutes."]}}